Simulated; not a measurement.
{"formula": "ScPaS4", "space_group": "C2/m", "property": "electric field gradients and quadrupole couplings", "method": {"name": "r²SCAN+rVV10", "program": "dft", "known_error": "In our tests on 74 crystals, 83 quadrupole couplings of various elements lay typically 10% from the measured ones, and within 25% four times in five, though small ones can be far off."}, "notes": ["The gradients are for atoms at rest. Vzz is the tensor's principal value of largest size. A coupling is the size of eQVzz/h, for the isotope's tabulated quadrupole moment Q (Stone, IAEA, INDC(NDS)-0833, 2021). A site's number counts its element's sites in the structure's order. The gradients are calculated with harder PAW data than usual, which can change the gradients at elements other than Pa by about a tenth.", "Spin–orbit coupling is left out, which can move the gradients at and beside Pa. In our tests it moved some heavy elements' by next to nothing, and Bi's in Bi₂Se₃ by over half.", "The remaining notes are on the crystal's structure and ground state.", "Few compounds of Pa have been made, so a missing competing phase is likelier than usual.", "The gap in r²SCAN+rVV10 is typically 20 to 30% too narrow, by our tests.", "With spin–orbit coupling a gap in r²SCAN+rVV10 is usually too narrow, so it needn't be nearer the real one than the gap without."], "values": {"sites": {"Sc": {"Vzz_1e21_V_per_m2": 1.44, "asymmetry": 0.06, "isotope": "45Sc", "quadrupole_coupling_size_MHz": 7.66, "highest_NQR_line_MHz": 1.64}, "Pa": {"Vzz_1e21_V_per_m2": 25.9, "asymmetry": 0.29, "Vzz_axis": "at 67° to its shortest bond (to S)"}, "S1": {"Vzz_1e21_V_per_m2": -1.19, "asymmetry": 0.27, "isotope": "33S", "quadrupole_coupling_size_MHz": 2.01, "highest_NQR_line_MHz": 1.01}, "S2": {"Vzz_1e21_V_per_m2": -1.83, "asymmetry": 0.6, "isotope": "33S", "quadrupole_coupling_size_MHz": 3.07, "highest_NQR_line_MHz": 1.62}}}, "structure": {"cell": {"a": 13.395, "b": 3.932, "c": 6.573, "beta": 119.72}, "sites": [["Sc", "2a", 0, 0, 0], ["Pa", "2d", 0, 0.5, 0.5], ["S", "4i", 0.1211, 0, 0.7923], ["S", "4i", 0.384, 0, 0.7198]], "relaxed_in": "r²SCAN+rVV10", "starting_structure": "a calculated one from the Alexandria database"}, "ground_state": {"method": "r²SCAN+rVV10", "program": "dft", "energy_above_hull_meV_per_atom": 54, "magnetic_order": "none"}, "run_times": {"this_property": ["r²SCAN+rVV10 single point with electric field gradients (6 atoms, 240 k-points, 800 eV cutoff): 93 s on 4 vCPUs (Intel Xeon)."]}}